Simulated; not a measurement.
{"material": "amorphous Zr₀.₆Ta₀.₄O₂.₂ on 4H-SiC", "family": "amorphous insulators on GaN and silicon carbide", "design": {"channel": "4H-SiC", "host": "Zr", "guest": "Ta", "share": 0.4, "nitrogen": 0}, "what": "one periodic stack of amorphous Zr₀.₆Ta₀.₄O₂.₂ and 4H-SiC(0001), with two interfaces", "formula": "Ta12Zr18C120H24O78Si120", "method": "Quenched from the melt with the learned potential PET-MAD, and partly relaxed in r²SCAN with the channel's inner planes held. The barriers use this stack's line-up, HSE06 edges for the channel, and dielectric-dependent PBE0 edges for the vibrating glass. The channel is two mirrored halves, whose backs are capped with hydrogen and face each other across a gap.", "check_against_measurements": {"summary": "Barriers for holes were compared with 18 photoemission values from three groups, mostly of simple oxides on GaN. A change of insulator within one group's values was 0.63 eV off, against 1.03 eV for predicting no change, but among the metal oxides alone it was hardly better than predicting no change. Barriers for electrons failed the same check (1.6 eV off, no better than no change), and oxynitrides, the interface's own dipole and the other properties are unchecked.", "properties": {"barrier for holes": {"bar": "missed, with an error in a change of 0.63 eV, where 0.5 was allowed and predicting no change gives 1.03", "least_change_taken_as_resolved": "0.65 eV"}}, "failed": {"barrier for electrons": "an error in a change of 1.63 eV, against a bar of 0.50 and 1.60 for predicting no change"}}, "known_limit": "Against 12 measured cases on GaN and SiC, ten of this method's conduction edges were within about 0.8 eV, as often high as low. MgO's was about 3 eV too low, and that of an oxide of Al and Ti 1.5 eV too high. So a change in the barrier for electrons between insulators was no better than predicting none.", "caveats": ["By our own rule, a cell is partly crystallised if its cations' strongest Bragg peak is over half a perfect crystal's. Glassy ones have 0.15 to 0.4 of it, and some lie between.", "The hybrid's gaps of these glasses can miss those of real films by about 2 eV either way. Silica's is 9.9 eV against a measured 8.9 (Afanas'ev and Stesmans, 2000), and MgO's barriers on GaN are 2.3 eV for holes and 0.1 for electrons, against a measured 1.2 and 2.8 (Supardan and colleagues, 2019)."], "quench_ps": 13.8, "partly_crystallised": false, "strongest_bragg_peak_of_the_cations": 0.276, "barriers_ev": {"electrons": 0.478, "holes": 1.872}, "r2scan_gap_at_one_k_point_ev": 2.627, "largest_force_left_ev_angstrom": 0.551, "structure_from_learned_potential": {"lattice_angstrom": [[9.228, 5.328, 0.0], [-9.228, 5.328, 0.0], [0.0, 0.0, 46.062]], "sites_fractional": [["Si", 0.9995, 0.4999, 0.5941], ["Si", 0.167, 0.8353, 0.5953], ["Si", 0.9982, 0.9986, 0.5949], ["Si", 0.1683, 0.334, 0.5955], ["Si", 0.3307, 0.6669, 0.5945], ["Si", 0.3342, 0.172, 0.5962], ["Si", 0.5022, 0.5039, 0.596], ["Si", 0.6661, 0.8335, 0.5949], ["Si", 0.5, 0.003, 0.5934], ["Si", 0.668, 0.3339, 0.5949], ["Si", 0.8336, 0.6678, 0.5938], ["Si", 0.8303, 0.1671, 0.5956], ["C", 0.1661, 0.6686, 0.5812], ["C", 0.3329, 0.0034, 0.5821], ["C", 0.1666, 0.1676, 0.582], ["C", 0.3338, 0.5011, 0.5817], ["C", 0.4988, 0.8341, 0.5818], ["C", 0.5017, 0.3365, 0.5822], ["C", 0.6657, 0.6679, 0.581], ["C", 0.8316, 0.001, 0.5817], ["C", 0.6665, 0.168, 0.5805], ["C", 0.8329, 0.4997, 0.5813], ["C", 0.0018, 0.8341, 0.5809], ["C", 0.0002, 0.3319, 0.582], ["Si", 0.1664, 0.6671, 0.5402], ["Si", 0.3329, 0.0009, 0.5405], ["Si", 0.1667, 0.167, 0.5407], ["Si", 0.3334, 0.4999, 0.5405], ["Si", 0.4999, 0.8333, 0.5403], ["Si", 0.5003, 0.334, 0.5407], ["Si", 0.6661, 0.6667, 0.5402], ["Si", 0.8329, 0.0002, 0.5405], ["Si", 0.6668, 0.167, 0.54], ["Si", 0.833, 0.4997, 0.5403], ["Si", 0.0006, 0.8335, 0.5402], ["Si", 0.0, 0.3325, 0.5406], ["C", 0.1667, 0.5, 0.5267], ["C", 0.3333, 0.8333, 0.5267], ["C", 0.1667, 1.0, 0.5267], ["C", 0.3333, 0.3333, 0.5267], ["C", 0.5, 0.6667, 0.5267], ["C", 0.5, 0.1667, 0.5267], ["C", 0.6667, 0.5, 0.5267], ["C", 0.8333, 0.8333, 0.5267], ["C", 0.6667, 1.0, 0.5267], ["C", 0.8333, 0.3333, 0.5267], ["C", 0.0, 0.6667, 0.5267], ["C", 0.0, 0.1667, 0.5267], ["Si", 0.1667, 0.5, 0.4856], ["Si", 0.3333, 0.8333, 0.4856], ["Si", 0.1667, 1.0, 0.4856], ["Si", 0.3333, 0.3333, 0.4856], ["Si", 0.5, 0.6667, 0.4856], ["Si", 0.5, 0.1667, 0.4856], ["Si", 0.6667, 0.5, 0.4856], ["Si", 0.8333, 0.8333, 0.4856], ["Si", 0.6667, 1.0, 0.4856], ["Si", 0.8333, 0.3333, 0.4856], ["Si", 0.0, 0.6667, 0.4856], ["Si", 0.0, 0.1667, 0.4856], ["C", 0.1667, 0.6667, 0.4719], ["C", 0.3333, 0.0, 0.4719], ["C", 0.1667, 0.1667, 0.4719], ["C", 0.3333, 0.5, 0.4719], ["C", 0.5, 0.8333, 0.4719], ["C", 0.5, 0.3333, 0.4719], ["C", 0.6667, 0.6667, 0.4719], ["C", 0.8333, 0.0, 0.4719], ["C", 0.6667, 0.1667, 0.4719], ["C", 0.8333, 0.5, 0.4719], ["C", 0.0, 0.8333, 0.4719], ["C", 0.0, 0.3333, 0.4719], ["Si", 0.1667, 0.6667, 0.4309], ["Si", 0.3333, 0.0, 0.4309], ["Si", 0.1667, 0.1667, 0.4309], ["Si", 0.3333, 0.5, 0.4309], ["Si", 0.5, 0.8333, 0.4309], ["Si", 0.5, 0.3333, 0.4309], ["Si", 0.6667, 0.6667, 0.4309], ["Si", 0.8333, 0.0, 0.4309], ["Si", 0.6667, 0.1667, 0.4309], ["Si", 0.8333, 0.5, 0.4309], ["Si", 0.0, 0.8333, 0.4309], ["Si", 0.0, 0.3333, 0.4309], ["C", 1.0, 0.5, 0.4174], ["C", 0.1667, 0.8333, 0.4174], ["C", 0.0, 0.0, 0.4174], ["C", 0.1667, 0.3333, 0.4174], ["C", 0.3333, 0.6667, 0.4174], ["C", 0.3333, 0.1667, 0.4174], ["C", 0.5, 0.5, 0.4174], ["C", 0.6667, 0.8333, 0.4174], ["C", 0.5, 1.0, 0.4174], ["C", 0.6667, 0.3333, 0.4174], ["C", 0.8333, 0.6667, 0.4174], ["C", 0.8333, 0.1667, 0.4174], ["Si", 1.0, 0.5, 0.3763], ["Si", 0.1667, 0.8333, 0.3763], ["Si", 0.0, 0.0, 0.3763], ["Si", 0.1667, 0.3333, 0.3763], ["Si", 0.3333, 0.6667, 0.3763], ["Si", 0.3333, 0.1667, 0.3763], ["Si", 0.5, 0.5, 0.3763], ["Si", 0.6667, 0.8333, 0.3763], ["Si", 0.5, 1.0, 0.3763], ["Si", 0.6667, 0.3333, 0.3763], ["Si", 0.8333, 0.6667, 0.3763], ["Si", 0.8333, 0.1667, 0.3763], ["C", 0.1667, 0.6667, 0.3626], ["C", 0.3333, 0.0, 0.3626], ["C", 0.1667, 0.1667, 0.3626], ["C", 0.3333, 0.5, 0.3626], ["C", 0.5, 0.8333, 0.3626], ["C", 0.5, 0.3333, 0.3626], ["C", 0.6667, 0.6667, 0.3626], ["C", 0.8333, 0.0, 0.3626], ["C", 0.6667, 0.1667, 0.3626], ["C", 0.8333, 0.5, 0.3626], ["C", 0.0, 0.8333, 0.3626], ["C", 0.0, 0.3333, 0.3626], ["H", 0.1667, 0.6667, 0.3394], ["H", 0.3333, 0.0, 0.3394], ["H", 0.1667, 0.1667, 0.3394], ["H", 0.3333, 0.5, 0.3394], ["H", 0.5, 0.8333, 0.3394], ["H", 0.5, 0.3333, 0.3394], ["H", 0.6667, 0.6667, 0.3394], ["H", 0.8333, 0.0, 0.3394], ["H", 0.6667, 0.1667, 0.3394], ["H", 0.8333, 0.5, 0.3394], ["H", 0.0, 0.8333, 0.3394], ["H", 0.0, 0.3333, 0.3394], ["Si", 0.0014, 0.4988, 0.0002], ["Si", 0.1651, 0.8326, 0.0002], ["Si", 0.9972, 0.9936, 0.9995], ["Si", 0.1679, 0.3311, 0.9998], ["Si", 0.3288, 0.6622, 0.9981], ["Si", 0.3332, 0.162, 0.9984], ["Si", 0.4978, 0.4966, 0.9995], ["Si", 0.6651, 0.8307, 0.0001], ["Si", 0.498, 0.9953, 1.0], ["Si", 0.6702, 0.329, 0.9976], ["Si", 0.8333, 0.6616, 0.0002], ["Si", 0.8343, 0.1641, 0.9998], ["C", 0.1667, 0.6667, 0.0136], ["C", 0.3328, 0.9983, 0.0136], ["C", 0.1657, 0.1622, 0.0123], ["C", 0.3324, 0.4984, 0.0135], ["C", 0.4973, 0.828, 0.0129], ["C", 0.5013, 0.3296, 0.012], ["C", 0.6657, 0.6637, 0.0128], ["C", 0.8334, 0.9976, 0.0135], ["C", 0.6671, 0.163, 0.0129], ["C", 0.8324, 0.4953, 0.0134], ["C", 0.9984, 0.8306, 0.014], ["C", 0.0003, 0.3303, 0.0134], ["Si", 0.167, 0.6669, 0.0544], ["Si", 0.3333, 0.0001, 0.0545], ["Si", 0.1666, 0.1658, 0.0541], ["Si", 0.3331, 0.5001, 0.0544], ["Si", 0.4991, 0.8319, 0.0542], ["Si", 0.5004, 0.3324, 0.0538], ["Si", 0.6662, 0.6661, 0.0543], ["Si", 0.8335, 0.9999, 0.0546], ["Si", 0.6669, 0.1664, 0.0542], ["Si", 0.8328, 0.4989, 0.0543], ["Si", 0.9998, 0.8331, 0.0547], ["Si", 0.0, 0.3327, 0.0545], ["C", 0.1667, 0.5, 0.0682], ["C", 0.3333, 0.8333, 0.0682], ["C", 0.1667, 1.0, 0.0682], ["C", 0.3333, 0.3333, 0.0682], ["C", 0.5, 0.6667, 0.0682], ["C", 0.5, 0.1667, 0.0682], ["C", 0.6667, 0.5, 0.0682], ["C", 0.8333, 0.8333, 0.0682], ["C", 0.6667, 1.0, 0.0682], ["C", 0.8333, 0.3333, 0.0682], ["C", 0.0, 0.6667, 0.0682], ["C", 0.0, 0.1667, 0.0682], ["Si", 0.1667, 0.5, 0.1093], ["Si", 0.3333, 0.8333, 0.1093], ["Si", 0.1667, 1.0, 0.1093], ["Si", 0.3333, 0.3333, 0.1093], ["Si", 0.5, 0.6667, 0.1093], ["Si", 0.5, 0.1667, 0.1093], ["Si", 0.6667, 0.5, 0.1093], ["Si", 0.8333, 0.8333, 0.1093], ["Si", 0.6667, 1.0, 0.1093], ["Si", 0.8333, 0.3333, 0.1093], ["Si", 0.0, 0.6667, 0.1093], ["Si", 0.0, 0.1667, 0.1093], ["C", 0.1667, 0.6667, 0.123], ["C", 0.3333, 0.0, 0.123], ["C", 0.1667, 0.1667, 0.123], ["C", 0.3333, 0.5, 0.123], ["C", 0.5, 0.8333, 0.123], ["C", 0.5, 0.3333, 0.123], ["C", 0.6667, 0.6667, 0.123], ["C", 0.8333, 0.0, 0.123], ["C", 0.6667, 0.1667, 0.123], ["C", 0.8333, 0.5, 0.123], ["C", 0.0, 0.8333, 0.123], ["C", 0.0, 0.3333, 0.123], ["Si", 0.1667, 0.6667, 0.164], ["Si", 0.3333, 0.0, 0.164], ["Si", 0.1667, 0.1667, 0.164], ["Si", 0.3333, 0.5, 0.164], ["Si", 0.5, 0.8333, 0.164], ["Si", 0.5, 0.3333, 0.164], ["Si", 0.6667, 0.6667, 0.164], ["Si", 0.8333, 0.0, 0.164], ["Si", 0.6667, 0.1667, 0.164], ["Si", 0.8333, 0.5, 0.164], ["Si", 0.0, 0.8333, 0.164], ["Si", 0.0, 0.3333, 0.164], ["C", 1.0, 0.5, 0.1775], ["C", 0.1667, 0.8333, 0.1775], ["C", 0.0, 0.0, 0.1775], ["C", 0.1667, 0.3333, 0.1775], ["C", 0.3333, 0.6667, 0.1775], ["C", 0.3333, 0.1667, 0.1775], ["C", 0.5, 0.5, 0.1775], ["C", 0.6667, 0.8333, 0.1775], ["C", 0.5, 1.0, 0.1775], ["C", 0.6667, 0.3333, 0.1775], ["C", 0.8333, 0.6667, 0.1775], ["C", 0.8333, 0.1667, 0.1775], ["Si", 1.0, 0.5, 0.2186], ["Si", 0.1667, 0.8333, 0.2186], ["Si", 0.0, 0.0, 0.2186], ["Si", 0.1667, 0.3333, 0.2186], ["Si", 0.3333, 0.6667, 0.2186], ["Si", 0.3333, 0.1667, 0.2186], ["Si", 0.5, 0.5, 0.2186], ["Si", 0.6667, 0.8333, 0.2186], ["Si", 0.5, 1.0, 0.2186], ["Si", 0.6667, 0.3333, 0.2186], ["Si", 0.8333, 0.6667, 0.2186], ["Si", 0.8333, 0.1667, 0.2186], ["C", 0.1667, 0.6667, 0.2323], ["C", 0.3333, 0.0, 0.2323], ["C", 0.1667, 0.1667, 0.2323], ["C", 0.3333, 0.5, 0.2323], ["C", 0.5, 0.8333, 0.2323], ["C", 0.5, 0.3333, 0.2323], ["C", 0.6667, 0.6667, 0.2323], ["C", 0.8333, 0.0, 0.2323], ["C", 0.6667, 0.1667, 0.2323], ["C", 0.8333, 0.5, 0.2323], ["C", 0.0, 0.8333, 0.2323], ["C", 0.0, 0.3333, 0.2323], ["H", 0.1667, 0.6667, 0.2556], ["H", 0.3333, 0.0, 0.2556], ["H", 0.1667, 0.1667, 0.2556], ["H", 0.3333, 0.5, 0.2556], ["H", 0.5, 0.8333, 0.2556], ["H", 0.5, 0.3333, 0.2556], ["H", 0.6667, 0.6667, 0.2556], ["H", 0.8333, 0.0, 0.2556], ["H", 0.6667, 0.1667, 0.2556], ["H", 0.8333, 0.5, 0.2556], ["H", 0.0, 0.8333, 0.2556], ["H", 0.0, 0.3333, 0.2556], ["O", 0.5516, 0.5373, 0.7955], ["O", 0.1612, 0.8446, 0.9646], ["Zr", 0.1533, 0.4835, 0.9374], ["Zr", 0.9747, 0.7889, 0.9344], ["Ta", 0.3136, 0.0893, 0.7814], ["Ta", 0.5148, 0.2384, 0.8795], ["O", 0.9638, 0.123, 0.7325], ["Ta", 0.9136, 0.1382, 0.6959], ["O", 0.6034, 0.8984, 0.8596], ["O", 0.5564, 0.826, 0.802], ["O", 0.6831, 0.7547, 0.7514], ["Zr", 0.4959, 0.7272, 0.6631], ["O", 0.5038, 0.1351, 0.9152], ["O", 0.7731, 0.7575, 0.8558], ["O", 0.5277, 0.6638, 0.897], ["O", 0.8088, 0.1668, 0.6312], ["O", 0.8136, 0.6662, 0.799], ["O", 0.3068, 0.1847, 0.8908], ["O", 0.9752, 0.4415, 0.8498], ["O", 0.1779, 0.3365, 0.964], ["Zr", 0.4729, 0.2654, 0.7183], ["O", 0.3288, 0.1588, 0.9621], ["O", 0.9922, 0.2607, 0.799], ["O", 0.3248, 0.2371, 0.8059], ["O", 0.9798, 0.0775, 0.9081], ["O", 0.5532, 0.4239, 0.8565], ["O", 0.1308, 0.65, 0.6819], ["O", 0.2324, 0.3695, 0.9108], ["O", 0.9534, 0.3924, 0.9145], ["O", 0.3383, 0.1944, 0.6316], ["Ta", 0.8739, 0.2785, 0.8264], ["O", 0.325, 0.6647, 0.6305], ["O", 0.6708, 0.7636, 0.6863], ["Ta", 0.4057, 0.7239, 0.8778], ["O", 0.8455, 0.6628, 0.9651], ["O", 0.8303, 0.6733, 0.6285], ["Ta", 0.6886, 0.767, 0.7906], ["O", 0.3421, 0.8085, 0.8473], ["O", 0.4974, 0.5063, 0.632], ["O", 0.9837, 0.017, 0.6846], ["O", 0.1414, 0.8111, 0.911], ["O", 0.4261, 0.8516, 0.9086], ["O", 0.0267, 0.7088, 0.8522], ["Zr", 0.7498, 0.6619, 0.7176], ["O", 0.9853, 0.9843, 0.6295], ["Zr", 0.3447, 0.9397, 0.9326], ["O", 0.3944, 0.5907, 0.846], ["O", 0.2106, 0.5972, 0.8953], ["O", 0.4868, 0.9874, 0.965], ["O", 0.8028, 0.8221, 0.9141], ["O", 0.1801, 0.8428, 0.6314], ["O", 0.6898, 0.115, 0.8197], ["O", 0.5471, 0.4106, 0.9113], ["O", 0.7241, 0.0869, 0.685], ["O", 0.1852, 0.945, 0.6929], ["Ta", 0.1037, 0.0304, 0.7253], ["O", 0.0123, 0.4942, 0.9653], ["O", 0.3408, 0.5288, 0.6762], ["Zr", 0.9629, 0.8118, 0.8294], ["O", 0.7817, 0.3821, 0.8032], ["O", 0.1923, 0.2981, 0.8408], ["Zr", 0.3701, 0.3312, 0.9361], ["O", 0.4218, 0.8584, 0.6776], ["Zr", 0.8059, 0.9563, 0.873], ["Ta", 0.2363, 0.839, 0.6706], ["O", 0.0228, 0.0111, 0.8507], ["Ta", 0.6915, 0.4623, 0.7828], ["Zr", 0.848, 0.8215, 0.6567], ["O", 0.5672, 0.4665, 0.7047], ["O", 0.5053, 0.0135, 0.6299], ["Zr", 0.6722, 0.6038, 0.8906], ["O", 0.1451, 0.1202, 0.7648], ["O", 0.485, 0.4871, 0.9642], ["Ta", 0.8213, 0.988, 0.9393], ["O", 0.8632, 0.6159, 0.9054], ["O", 0.3057, 0.0611, 0.7393], ["O", 0.7722, 0.5232, 0.747], ["O", 0.8652, 0.9344, 0.8017], ["O", 0.6612, 0.8244, 0.6311], ["O", 0.9794, 0.9773, 0.9629], ["O", 0.6859, 0.3199, 0.9622], ["Zr", 0.1373, 0.2074, 0.8807], ["O", 0.5189, 0.2878, 0.7643], ["Zr", 0.7415, 0.2491, 0.9264], ["Zr", 0.4104, 0.4352, 0.83], ["O", 0.8828, 0.7063, 0.6855], ["Zr", 0.3484, 0.3456, 0.6592], ["Zr", 0.077, 0.1323, 0.8088], ["O", 0.9654, 0.8536, 0.7348], ["Zr", 0.0123, 0.5737, 0.8835], ["O", 0.4779, 0.1044, 0.8508], ["O", 0.1421, 0.9542, 0.8035], ["O", 0.4137, 0.9944, 0.7937], ["O", 0.6691, 0.3168, 0.6309], ["O", 0.549, 0.1983, 0.6849], ["O", 0.3087, 0.6483, 0.9626], ["Ta", 0.5033, 0.9507, 0.8261], ["O", 0.0284, 0.328, 0.6851], ["O", 0.008, 0.4954, 0.6292], ["O", 0.7302, 0.0501, 0.9122], ["O", 0.8367, 0.154, 0.9632], ["Ta", 0.6432, 0.1571, 0.6542], ["O", 0.2893, 0.2352, 0.6985], ["O", 0.7166, 0.3176, 0.8855], ["Zr", 0.1406, 0.4949, 0.6585], ["O", 0.1832, 0.3444, 0.6322], ["O", 0.8992, 0.1601, 0.856], ["O", 0.6777, 0.8489, 0.9644]]}, "structure_after_r2scan": {"lattice_angstrom": [[9.228, 5.328, 0.0], [-9.228, 5.328, 0.0], [0.0, 0.0, 46.062]], "sites_fractional": [["Si", 0.9985, 0.4992, 0.5944], ["Si", 0.1663, 0.8346, 0.5953], ["Si", 0.9975, 0.9975, 0.5951], ["Si", 0.1666, 0.3333, 0.5952], ["Si", 0.3301, 0.6665, 0.5947], ["Si", 0.3326, 0.1702, 0.596], ["Si", 0.5008, 0.5024, 0.5961], ["Si", 0.6659, 0.8322, 0.5951], ["Si", 0.4985, 0.0023, 0.5938], ["Si", 0.6671, 0.333, 0.5951], ["Si", 0.8328, 0.6667, 0.594], ["Si", 0.829, 0.1656, 0.5959], ["C", 0.1654, 0.6677, 0.5814], ["C", 0.3321, 0.0024, 0.582], ["C", 0.1651, 0.1665, 0.582], ["C", 0.333, 0.5006, 0.5817], ["C", 0.4987, 0.8339, 0.5822], ["C", 0.5008, 0.3353, 0.5823], ["C", 0.6651, 0.6666, 0.5812], ["C", 0.8311, 0.0002, 0.5819], ["C", 0.6653, 0.1669, 0.5807], ["C", 0.8321, 0.4989, 0.5814], ["C", 0.0009, 0.8332, 0.581], ["C", 0.9985, 0.3311, 0.5821], ["Si", 0.1662, 0.6669, 0.5403], ["Si", 0.3328, 0.0007, 0.5405], ["Si", 0.1663, 0.1666, 0.5407], ["Si", 0.3333, 0.4999, 0.5405], ["Si", 0.4999, 0.8333, 0.5404], ["Si", 0.5003, 0.3338, 0.5408], ["Si", 0.666, 0.6664, 0.5403], ["Si", 0.8328, 0.0001, 0.5406], ["Si", 0.6666, 0.1668, 0.5401], ["Si", 0.8329, 0.4995, 0.5403], ["Si", 0.0004, 0.8333, 0.5403], ["Si", 0.9997, 0.3323, 0.5406], ["C", 0.1667, 0.5, 0.5267], ["C", 0.3333, 0.8333, 0.5267], ["C", 0.1667, 1.0, 0.5267], ["C", 0.3333, 0.3333, 0.5267], ["C", 0.5, 0.6667, 0.5267], ["C", 0.5, 0.1667, 0.5267], ["C", 0.6667, 0.5, 0.5267], ["C", 0.8333, 0.8333, 0.5267], ["C", 0.6667, 1.0, 0.5267], ["C", 0.8333, 0.3333, 0.5267], ["C", 0.0, 0.6667, 0.5267], ["C", 0.0, 0.1667, 0.5267], ["Si", 0.1667, 0.5, 0.4856], ["Si", 0.3333, 0.8333, 0.4856], ["Si", 0.1667, 1.0, 0.4856], ["Si", 0.3333, 0.3333, 0.4856], ["Si", 0.5, 0.6667, 0.4856], ["Si", 0.5, 0.1667, 0.4856], ["Si", 0.6667, 0.5, 0.4856], ["Si", 0.8333, 0.8333, 0.4856], ["Si", 0.6667, 1.0, 0.4856], ["Si", 0.8333, 0.3333, 0.4856], ["Si", 0.0, 0.6667, 0.4856], ["Si", 0.0, 0.1667, 0.4856], ["C", 0.1667, 0.6667, 0.4719], ["C", 0.3333, 0.0, 0.4719], ["C", 0.1667, 0.1667, 0.4719], ["C", 0.3333, 0.5, 0.4719], ["C", 0.5, 0.8333, 0.4719], ["C", 0.5, 0.3333, 0.4719], ["C", 0.6667, 0.6667, 0.4719], ["C", 0.8333, 0.0, 0.4719], ["C", 0.6667, 0.1667, 0.4719], ["C", 0.8333, 0.5, 0.4719], ["C", 0.0, 0.8333, 0.4719], ["C", 0.0, 0.3333, 0.4719], ["Si", 0.1667, 0.6667, 0.4309], ["Si", 0.3333, 0.0, 0.4309], ["Si", 0.1667, 0.1667, 0.4309], ["Si", 0.3333, 0.5, 0.4309], ["Si", 0.5, 0.8333, 0.4309], ["Si", 0.5, 0.3333, 0.4309], ["Si", 0.6667, 0.6667, 0.4309], ["Si", 0.8333, 0.0, 0.4309], ["Si", 0.6667, 0.1667, 0.4309], ["Si", 0.8333, 0.5, 0.4309], ["Si", 0.0, 0.8333, 0.4309], ["Si", 0.0, 0.3333, 0.4309], ["C", 1.0, 0.5, 0.4174], ["C", 0.1667, 0.8333, 0.4174], ["C", 0.0, 0.0, 0.4174], ["C", 0.1667, 0.3333, 0.4174], ["C", 0.3333, 0.6667, 0.4174], ["C", 0.3333, 0.1667, 0.4174], ["C", 0.5, 0.5, 0.4174], ["C", 0.6667, 0.8333, 0.4174], ["C", 0.5, 1.0, 0.4174], ["C", 0.6667, 0.3333, 0.4174], ["C", 0.8333, 0.6667, 0.4174], ["C", 0.8333, 0.1667, 0.4174], ["Si", 1.0, 0.5, 0.3763], ["Si", 0.1667, 0.8333, 0.3763], ["Si", 0.0, 0.0, 0.3763], ["Si", 0.1667, 0.3333, 0.3763], ["Si", 0.3333, 0.6667, 0.3763], ["Si", 0.3333, 0.1667, 0.3763], ["Si", 0.5, 0.5, 0.3763], ["Si", 0.6667, 0.8333, 0.3763], ["Si", 0.5, 1.0, 0.3763], ["Si", 0.6667, 0.3333, 0.3763], ["Si", 0.8333, 0.6667, 0.3763], ["Si", 0.8333, 0.1667, 0.3763], ["C", 0.1667, 0.6667, 0.3626], ["C", 0.3333, 0.0, 0.3626], ["C", 0.1667, 0.1667, 0.3626], ["C", 0.3333, 0.5, 0.3626], ["C", 0.5, 0.8333, 0.3626], ["C", 0.5, 0.3333, 0.3626], ["C", 0.6667, 0.6667, 0.3626], ["C", 0.8333, 0.0, 0.3626], ["C", 0.6667, 0.1667, 0.3626], ["C", 0.8333, 0.5, 0.3626], ["C", 0.0, 0.8333, 0.3626], ["C", 0.0, 0.3333, 0.3626], ["H", 0.1667, 0.6667, 0.3394], ["H", 0.3333, 0.0, 0.3394], ["H", 0.1667, 0.1667, 0.3394], ["H", 0.3333, 0.5, 0.3394], ["H", 0.5, 0.8333, 0.3394], ["H", 0.5, 0.3333, 0.3394], ["H", 0.6667, 0.6667, 0.3394], ["H", 0.8333, 0.0, 0.3394], ["H", 0.6667, 0.1667, 0.3394], ["H", 0.8333, 0.5, 0.3394], ["H", 0.0, 0.8333, 0.3394], ["H", 0.0, 0.3333, 0.3394], ["Si", 0.0022, 0.4983, 0.9995], ["Si", 0.1669, 0.8328, 0.999], ["Si", 0.9983, 0.9955, 0.0001], ["Si", 0.1702, 0.3323, 0.0003], ["Si", 0.3298, 0.6613, 0.9981], ["Si", 0.3358, 0.1646, 0.9994], ["Si", 0.5011, 0.5006, 0.0007], ["Si", 0.6649, 0.8314, 0.001], ["Si", 0.4973, 0.9972, 0.9991], ["Si", 0.6718, 0.3319, 0.9992], ["Si", 0.8342, 0.6639, 0.0006], ["Si", 0.834, 0.1647, 0.0011], ["C", 0.167, 0.6668, 0.0128], ["C", 0.3327, 0.9986, 0.0133], ["C", 0.1672, 0.1633, 0.0125], ["C", 0.3339, 0.4992, 0.014], ["C", 0.497, 0.8298, 0.0126], ["C", 0.5027, 0.3321, 0.0127], ["C", 0.6679, 0.6664, 0.0137], ["C", 0.8339, 0.9986, 0.0139], ["C", 0.6665, 0.1633, 0.0133], ["C", 0.8352, 0.4979, 0.0135], ["C", 0.0012, 0.8324, 0.0136], ["C", 0.0015, 0.3309, 0.0134], ["Si", 0.1668, 0.6669, 0.0541], ["Si", 0.3329, 0.9996, 0.0543], ["Si", 0.1668, 0.1658, 0.0543], ["Si", 0.3333, 0.5003, 0.0546], ["Si", 0.4987, 0.8321, 0.0541], ["Si", 0.5006, 0.3327, 0.0542], ["Si", 0.6666, 0.6665, 0.0547], ["Si", 0.8336, 0.9998, 0.0549], ["Si", 0.6664, 0.1659, 0.0544], ["Si", 0.8337, 0.4994, 0.0544], ["Si", 0.0006, 0.8333, 0.0546], ["Si", 0.0003, 0.3331, 0.0545], ["C", 0.1667, 0.5, 0.0682], ["C", 0.3333, 0.8333, 0.0682], ["C", 0.1667, 1.0, 0.0682], ["C", 0.3333, 0.3333, 0.0682], ["C", 0.5, 0.6667, 0.0682], ["C", 0.5, 0.1667, 0.0682], ["C", 0.6667, 0.5, 0.0682], ["C", 0.8333, 0.8333, 0.0682], ["C", 0.6667, 1.0, 0.0682], ["C", 0.8333, 0.3333, 0.0682], ["C", 0.0, 0.6667, 0.0682], ["C", 0.0, 0.1667, 0.0682], ["Si", 0.1667, 0.5, 0.1093], ["Si", 0.3333, 0.8333, 0.1093], ["Si", 0.1667, 1.0, 0.1093], ["Si", 0.3333, 0.3333, 0.1093], ["Si", 0.5, 0.6667, 0.1093], ["Si", 0.5, 0.1667, 0.1093], ["Si", 0.6667, 0.5, 0.1093], ["Si", 0.8333, 0.8333, 0.1093], ["Si", 0.6667, 1.0, 0.1093], ["Si", 0.8333, 0.3333, 0.1093], ["Si", 0.0, 0.6667, 0.1093], ["Si", 0.0, 0.1667, 0.1093], ["C", 0.1667, 0.6667, 0.123], ["C", 0.3333, 0.0, 0.123], ["C", 0.1667, 0.1667, 0.123], ["C", 0.3333, 0.5, 0.123], ["C", 0.5, 0.8333, 0.123], ["C", 0.5, 0.3333, 0.123], ["C", 0.6667, 0.6667, 0.123], ["C", 0.8333, 0.0, 0.123], ["C", 0.6667, 0.1667, 0.123], ["C", 0.8333, 0.5, 0.123], ["C", 0.0, 0.8333, 0.123], ["C", 0.0, 0.3333, 0.123], ["Si", 0.1667, 0.6667, 0.164], ["Si", 0.3333, 0.0, 0.164], ["Si", 0.1667, 0.1667, 0.164], ["Si", 0.3333, 0.5, 0.164], ["Si", 0.5, 0.8333, 0.164], ["Si", 0.5, 0.3333, 0.164], ["Si", 0.6667, 0.6667, 0.164], ["Si", 0.8333, 0.0, 0.164], ["Si", 0.6667, 0.1667, 0.164], ["Si", 0.8333, 0.5, 0.164], ["Si", 0.0, 0.8333, 0.164], ["Si", 0.0, 0.3333, 0.164], ["C", 1.0, 0.5, 0.1775], ["C", 0.1667, 0.8333, 0.1775], ["C", 0.0, 0.0, 0.1775], ["C", 0.1667, 0.3333, 0.1775], ["C", 0.3333, 0.6667, 0.1775], ["C", 0.3333, 0.1667, 0.1775], ["C", 0.5, 0.5, 0.1775], ["C", 0.6667, 0.8333, 0.1775], ["C", 0.5, 1.0, 0.1775], ["C", 0.6667, 0.3333, 0.1775], ["C", 0.8333, 0.6667, 0.1775], ["C", 0.8333, 0.1667, 0.1775], ["Si", 1.0, 0.5, 0.2186], ["Si", 0.1667, 0.8333, 0.2186], ["Si", 0.0, 0.0, 0.2186], ["Si", 0.1667, 0.3333, 0.2186], ["Si", 0.3333, 0.6667, 0.2186], ["Si", 0.3333, 0.1667, 0.2186], ["Si", 0.5, 0.5, 0.2186], ["Si", 0.6667, 0.8333, 0.2186], ["Si", 0.5, 1.0, 0.2186], ["Si", 0.6667, 0.3333, 0.2186], ["Si", 0.8333, 0.6667, 0.2186], ["Si", 0.8333, 0.1667, 0.2186], ["C", 0.1667, 0.6667, 0.2323], ["C", 0.3333, 0.0, 0.2323], ["C", 0.1667, 0.1667, 0.2323], ["C", 0.3333, 0.5, 0.2323], ["C", 0.5, 0.8333, 0.2323], ["C", 0.5, 0.3333, 0.2323], ["C", 0.6667, 0.6667, 0.2323], ["C", 0.8333, 0.0, 0.2323], ["C", 0.6667, 0.1667, 0.2323], ["C", 0.8333, 0.5, 0.2323], ["C", 0.0, 0.8333, 0.2323], ["C", 0.0, 0.3333, 0.2323], ["H", 0.1667, 0.6667, 0.2556], ["H", 0.3333, 0.0, 0.2556], ["H", 0.1667, 0.1667, 0.2556], ["H", 0.3333, 0.5, 0.2556], ["H", 0.5, 0.8333, 0.2556], ["H", 0.5, 0.3333, 0.2556], ["H", 0.6667, 0.6667, 0.2556], ["H", 0.8333, 0.0, 0.2556], ["H", 0.6667, 0.1667, 0.2556], ["H", 0.8333, 0.5, 0.2556], ["H", 0.0, 0.8333, 0.2556], ["H", 0.0, 0.3333, 0.2556], ["O", 0.5518, 0.5446, 0.8], ["O", 0.1655, 0.8439, 0.9628], ["Zr", 0.1602, 0.4786, 0.937], ["Zr", 0.981, 0.7975, 0.9351], ["Ta", 0.3077, 0.109, 0.7825], ["Ta", 0.5518, 0.2652, 0.8807], ["O", 0.9742, 0.1317, 0.7318], ["Ta", 0.9186, 0.1411, 0.6952], ["O", 0.5984, 0.9099, 0.8604], ["O", 0.5501, 0.8289, 0.8031], ["O", 0.6852, 0.7574, 0.7541], ["Zr", 0.4978, 0.723, 0.6633], ["O", 0.5564, 0.1581, 0.9149], ["O", 0.7662, 0.7612, 0.8572], ["O", 0.5218, 0.6744, 0.8963], ["O", 0.8053, 0.1624, 0.6316], ["O", 0.8132, 0.6681, 0.801], ["O", 0.3549, 0.1847, 0.9012], ["O", 0.9824, 0.426, 0.8461], ["O", 0.1836, 0.336, 0.9646], ["Zr", 0.4725, 0.2693, 0.7186], ["O", 0.3411, 0.167, 0.9627], ["O", 0.012, 0.2677, 0.7965], ["O", 0.3077, 0.261, 0.804], ["O", 0.9724, 0.0842, 0.9084], ["O", 0.5476, 0.4297, 0.8589], ["O", 0.1393, 0.6598, 0.6813], ["O", 0.24, 0.3497, 0.9114], ["O", 0.9617, 0.3759, 0.9144], ["O", 0.3347, 0.1898, 0.6315], ["Ta", 0.8773, 0.2783, 0.82], ["O", 0.3252, 0.6655, 0.6307], ["O", 0.674, 0.7674, 0.687], ["Ta", 0.3956, 0.738, 0.8788], ["O", 0.8447, 0.6691, 0.9657], ["O", 0.8293, 0.67, 0.6289], ["Ta", 0.6833, 0.7675, 0.7934], ["O", 0.3396, 0.8215, 0.8471], ["O", 0.494, 0.504, 0.6323], ["O", 0.9855, 0.0156, 0.6848], ["O", 0.1513, 0.9348, 0.9108], ["O", 0.3947, 0.8656, 0.9071], ["O", 0.0118, 0.6877, 0.8533], ["Zr", 0.7502, 0.668, 0.7186], ["O", 0.9858, 0.9829, 0.6299], ["Zr", 0.3516, 0.9927, 0.9314], ["O", 0.3635, 0.5866, 0.8477], ["O", 0.198, 0.6009, 0.8963], ["O", 0.4842, 0.9984, 0.9641], ["O", 0.8004, 0.8218, 0.9163], ["O", 0.1801, 0.8432, 0.6312], ["O", 0.6896, 0.1168, 0.8143], ["O", 0.5745, 0.4309, 0.9135], ["O", 0.7294, 0.1001, 0.6862], ["O", 0.1942, 0.9477, 0.6933], ["Ta", 0.104, 0.0303, 0.7256], ["O", 0.0109, 0.4868, 0.9643], ["O", 0.34, 0.5272, 0.6762], ["Zr", 0.961, 0.8057, 0.832], ["O", 0.7848, 0.3881, 0.8016], ["O", 0.2033, 0.2653, 0.8508], ["Zr", 0.3904, 0.3462, 0.9375], ["O", 0.4315, 0.8598, 0.6779], ["Zr", 0.8048, 0.9693, 0.8729], ["Ta", 0.2487, 0.8478, 0.6697], ["O", 0.0154, 0.9942, 0.8566], ["Ta", 0.6881, 0.4695, 0.784], ["Zr", 0.8491, 0.8187, 0.6566], ["O", 0.5686, 0.4725, 0.7075], ["O", 0.5004, 0.0134, 0.6305], ["Zr", 0.6788, 0.6241, 0.8934], ["O", 0.1296, 0.0994, 0.7662], ["O", 0.4972, 0.501, 0.9655], ["Ta", 0.8168, 0.985, 0.9403], ["O", 0.8869, 0.6337, 0.9058], ["O", 0.307, 0.0722, 0.7404], ["O", 0.7705, 0.529, 0.7486], ["O", 0.8607, 0.9307, 0.8056], ["O", 0.662, 0.8217, 0.6313], ["O", 0.9796, 0.9832, 0.9633], ["O", 0.6906, 0.3276, 0.964], ["Zr", 0.1576, 0.149, 0.888], ["O", 0.5115, 0.2954, 0.7663], ["Zr", 0.7597, 0.2554, 0.9315], ["Zr", 0.3963, 0.4384, 0.8342], ["O", 0.8796, 0.7037, 0.6863], ["Zr", 0.3397, 0.3401, 0.6581], ["Zr", 0.0668, 0.1274, 0.8159], ["O", 0.9667, 0.8516, 0.7344], ["Zr", 0.9822, 0.5296, 0.8819], ["O", 0.5051, 0.1278, 0.852], ["O", 0.144, 0.9747, 0.81], ["O", 0.403, 0.0083, 0.7962], ["O", 0.6683, 0.3166, 0.6312], ["O", 0.5466, 0.2013, 0.6848], ["O", 0.3088, 0.6396, 0.9628], ["Ta", 0.5029, 0.962, 0.8257], ["O", 0.0372, 0.3299, 0.6845], ["O", 0.0052, 0.4944, 0.6295], ["O", 0.7297, 0.047, 0.9125], ["O", 0.833, 0.1545, 0.964], ["Ta", 0.6421, 0.1579, 0.6546], ["O", 0.2904, 0.2385, 0.6985], ["O", 0.7546, 0.3568, 0.8843], ["Zr", 0.1419, 0.5003, 0.6584], ["O", 0.1795, 0.3435, 0.6319], ["O", 0.8976, 0.1429, 0.8466], ["O", 0.6738, 0.8481, 0.9652]]}, "definitions": "The barrier for holes is the channel's valence edge less the insulator's, and that for electrons is the insulator's conduction edge less the channel's. By our own rule, the glass's valence edge passes over one filled level for every 20 anions, which in oxides usually puts it 0.2 to 0.7 eV under the highest, and with nitrogen can put it further. Its conduction edge passes over up to as many empty levels that are spread over fewer than ten atoms.", "run_times": ["r²SCAN and HSE06 on the channel's crystal (8 atoms): 8 s on 16 vCPUs (Intel Xeon).", "melt, quench and vibrations of the glass with PET-MAD, 6 runs (96 atoms): 2,016 to 2,925 s each on 4 vCPUs (AMD EPYC).", "r²SCAN relaxation of the glass in the DFT code, 6 runs (96 atoms): 234 to 653 s each on 16 vCPUs (AMD EPYC, Intel Xeon).", "levels of the glass in the DFT code, once with HSE06 and twice with dielectric-dependent PBE0, 6 runs (96 atoms): 194 to 673 s each on 16 vCPUs (AMD EPYC, Intel Xeon).", "melt and quench of the insulator on the channel with PET-MAD, 10 runs (276 atoms): 805 to 3,908 s each on 16 vCPUs (AMD EPYC, Intel Xeon).", "r²SCAN relaxation of the stack in the DFT code, 10 runs (372 atoms): 192 to 626 s each on 16 vCPUs (AMD EPYC, Intel Xeon)."]}